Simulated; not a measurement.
{"material": "amorphous SiO₂/largely crystalline HfO₂ with an oxide layer of 75% Ta and 25% Lu", "family": "dipole layers between amorphous silica and largely crystalline hafnia", "design": {"dopant": "Lu", "codopant": "Ta", "share": 75}, "added_cations_1e14_per_cm2": {"Lu": 1.81, "Ta": 5.44}, "method": "Learned potentials made this structure. NEP89 quenched the two films, and PET-MAD relaxed them, and then, with every mass set to 25 u, melted the middle of the stack at 5000 K, held it at 3200 K for 4.5 ps, cooled it to 1400 K in 9 ps and then to 100 K, and relaxed it. r²SCAN at 500 eV (PAW, Γ point, dipole correction) then relaxed it for up to 12 steps, towards 0.12 eV/Å. Atoms tagged 0 stayed where the potentials put them, and those tagged 2 moved as one body. The undoped stacks' and crystalline oxides' values were calculated beforehand in the DFT code, with the same PAW files. A threshold shift is the vacuum step of a blank, which is the same stack with a layer of HfO₂, less this stack's.", "check_against_measurements": "This method missed its check: for six elements, differences between mean shifts were 0.32 V off, where 0.25 was allowed and predicting no change gives 0.44. That supports a large change's direction, and not its size. The other quantities are unchecked. No measured shift was compared for Lu.", "limits": "There is no silicon channel, gate metal or fixed charge, and the layer was put at the interface by hand. The potentials have no explicit long-range electrostatics. PET-MAD's energies favour large dipoles more than r²SCAN's do, so it probably exaggerates differences between layers. The slab's free faces can set its gap. The melt's height is fixed by an assumed volume for each oxide, which the added thickness mostly repeats.", "note": "This is one small glass. Its step scatters from glass to glass by 0.6 to 1.2 V, depending on the layer, so only the mean of many is a prediction. A state's shares are as the DFT code divides it among the atoms, and another division would give other shares.", "zero_of_the_shifts": "The blank only adds HfO₂ to HfO₂, which should shift nothing, yet its vacuum step lies 0.26 ± 0.05 V from that of the stack with no layer, for an unknown cause. So the zero of these shifts is unsure by about that much, and those from the blank were mostly more negative than the measured ones.", "threshold_shift_of_all_cells_V": {"mean": 0.035, "standard_error": 0.078, "cells": 127, "mean_from_the_stack_with_no_layer": 0.296}, "r2SCAN": {"vacuum_step_hafnia_less_silica_eV": -2.328, "slab_gap_eV": 3.77, "highest_filled_state_shares": {"O": 0.95, "Si": 0.05, "Hf": 0.0, "Ta": 0.0, "Lu": 0.0}, "lowest_empty_state_shares": {"O": 0.39, "Si": 0.0, "Hf": 0.6, "Ta": 0.0, "Lu": 0.0}, "threshold_shift_V": 0.72, "largest_force_left_eV_per_angstrom": 0.289, "dopants": {"Lu": {"effective_coordination_number": 5.37, "oxygen_bond_angstrom": 2.216, "share_of_its_oxygens_on_Si": 0.23, "share_of_its_oxygens_on_Hf": 0.54}, "Ta": {"effective_coordination_number": 4.89, "oxygen_bond_angstrom": 1.929, "share_of_its_oxygens_on_Si": 0.36, "share_of_its_oxygens_on_Hf": 0.44}}, "Si_O_Si_bridges": 43, "oxygens_on_one_Si": 10, "O_O_bonds": 0}, "structure_from_the_learned_potentials": {"cell_angstrom": [10.5, 10.5, 30.0], "elements": "O O O Si O Si O Si O O O Si Si O Si O Si O O Si O O O Si Si O O O Si Si O Si O Si O Si O Si O Si O O Si O Si O O O O Si O O O O O O O O O O Si O Si O Si O O O O O Si O Hf Hf O Hf O O O O O O Hf O Hf Hf O Hf O Hf O O O O O Hf Hf Hf O O Hf O Hf O O O O Hf Hf O O O Hf O O O Hf O O Hf O O O Hf O O O O O O Hf O Hf O O O Hf O O Hf O O Hf O Ta O O Ta Ta O O Ta O Ta O O O O Ta O O Lu O O Lu O O O O O", "tags": "11101001101000111110100100000011100101010110010010110101001111001000111022211212212212111122111211121212112121212212112221222121211121221212122111111111111111111111111111", "positions_angstrom": [[2.701, 5.838, 10.225], [4.203, 1.902, 11.984], [5.784, 10.433, 11.881], [3.048, 6.274, 8.7], [6.045, 6.273, 10.231], [3.704, 4.766, 6.235], [3.866, 1.414, 7.745], [5.589, 1.355, 12.564], [8.564, 8.817, 14.433], [5.513, 8.206, 5.62], [7.137, 5.288, 12.38], [8.765, 9.824, 6.553], [5.03, 0.634, 8.562], [2.208, 0.648, 5.796], [0.981, 9.241, 11.56], [5.646, 1.202, 14.175], [5.652, 7.416, 9.21], [7.493, 8.492, 12.143], [8.49, 1.499, 10.124], [8.962, 6.721, 6.744], [1.402, 7.782, 11.076], [8.94, 5.704, 8.024], [10.147, 10.12, 5.708], [1.883, 6.323, 11.55], [7.987, 1.631, 8.539], [7.657, 6.452, 5.773], [0.04, 3.918, 9.181], [5.44, 9.821, 7.67], [5.764, 9.775, 6.064], [8.961, 4.293, 8.82], [3.61, 0.004, 9.484], [6.009, 8.872, 11.655], [1.378, 1.664, 8.758], [3.611, 1.467, 6.145], [2.461, 5.691, 5.632], [3.855, 7.578, 13.647], [8.666, 0.412, 7.742], [8.362, 1.751, 11.726], [1.766, 6.825, 7.879], [1.936, 0.148, 9.036], [6.324, 6.992, 7.817], [7.804, 4.35, 10.013], [3.679, 3.369, 11.47], [6.371, 1.542, 8.612], [6.106, 6.777, 6.212], [8.538, 0.423, 12.688], [8.414, 3.063, 7.89], [5.112, 5.533, 5.809], [1.02, 10.156, 10.267], [1.471, 6.856, 6.27], [6.021, 8.763, 10.031], [10.076, 8.949, 12.279], [4.819, 0.511, 5.468], [2.765, 6.652, 12.89], [8.879, 8.308, 7.149], [5.082, 4.131, 11.101], [3.632, 4.993, 7.855], [3.628, 3.132, 5.822], [0.74, 5.233, 11.888], [0.682, 2.396, 11.267], [8.655, 9.304, 12.88], [4.906, 8.062, 12.502], [1.202, 9.896, 6.215], [1.726, 8.403, 5.735], [6.535, 4.934, 10.958], [1.096, 9.805, 7.819], [4.09, 7.516, 8.898], [7.354, 10.024, 5.736], [9.184, 2.922, 12.474], [2.755, 3.289, 10.123], [1.186, 2.874, 9.819], [10.402, 6.494, 6.002], [4.118, 9.439, 24.098], [9.375, 9.434, 24.11], [5.265, 0.686, 24.532], [3.226, 9.27, 20.261], [1.695, 4.132, 20.908], [0.338, 2.434, 22.713], [9.524, 4.438, 20.389], [5.59, 5.938, 22.713], [5.261, 4.189, 24.527], [2.161, 2.502, 18.907], [4.114, 5.936, 24.097], [8.121, 2.434, 22.527], [5.783, 0.478, 18.94], [1.456, 0.686, 22.995], [7.183, 5.87, 18.8], [0.885, 0.726, 18.977], [4.128, 4.439, 20.206], [8.255, 5.972, 20.478], [0.341, 9.436, 22.715], [8.116, 5.938, 22.526], [1.761, 7.756, 20.849], [6.92, 4.203, 20.883], [5.136, 2.389, 19.35], [1.451, 7.685, 22.991], [5.758, 4.277, 19.027], [3.383, 2.372, 20.454], [6.913, 7.697, 20.799], [2.825, 0.691, 24.47], [10.04, 1.308, 15.667], [0.018, 7.68, 24.525], [2.782, 5.948, 20.408], [5.26, 7.686, 24.528], [6.57, 8.042, 16.724], [10.151, 2.106, 19.856], [8.079, 0.686, 24.488], [5.843, 7.653, 18.615], [4.115, 2.436, 24.1], [4.368, 0.469, 20.523], [2.864, 5.932, 22.508], [6.042, 3.67, 17.079], [1.452, 4.184, 22.993], [2.87, 9.447, 22.51], [3.834, 3.888, 15.99], [5.596, 9.439, 22.718], [8.369, 2.624, 20.456], [4.967, 5.917, 17.668], [2.821, 4.187, 24.466], [9.373, 2.432, 24.11], [0.336, 5.933, 22.71], [9.462, 7.519, 20.269], [8.075, 7.687, 24.483], [6.706, 4.187, 23.009], [0.018, 4.183, 24.527], [1.857, 0.676, 20.818], [2.868, 2.434, 22.509], [0.34, 1.793, 17.309], [2.822, 7.688, 24.46], [1.958, 9.474, 18.711], [8.338, 9.295, 20.398], [1.436, 5.826, 18.902], [9.37, 5.932, 24.109], [7.667, 3.047, 18.659], [8.075, 4.185, 24.483], [8.125, 9.444, 22.527], [0.596, 3.914, 19.111], [0.022, 0.683, 24.53], [4.203, 7.345, 19.994], [6.71, 0.687, 23.012], [7.325, 0.747, 20.634], [5.595, 2.436, 22.719], [6.705, 7.687, 23.01], [0.884, 1.736, 14.113], [5.21, 5.166, 15.83], [7.199, 9.369, 18.78], [6.847, 2.283, 12.1], [2.154, 0.016, 14.428], [8.238, 8.8, 16.294], [9.935, 9.896, 19.398], [7.415, 5.367, 15.812], [8.122, 4.042, 16.981], [0.752, 10.074, 15.522], [4.936, 2.21, 15.653], [3.306, 1.239, 15.312], [5.869, 3.711, 14.608], [2.684, 3.756, 12.727], [1.901, 10.057, 12.619], [0.713, 3.52, 12.889], [3.238, 8.869, 14.467], [10.206, 4.328, 14.219], [0.465, 7.872, 18.814], [9.768, 4.547, 17.674], [4.596, 6.578, 14.727], [8.003, 4.164, 13.809], [4.657, 9.34, 18.659], [9.56, 7.912, 17.192], [8.508, 2.765, 15.696], [5.541, 1.088, 17.028], [8.569, 0.115, 16.472]]}, "structure_after_r2SCAN": {"cell_angstrom": [10.5, 10.5, 30.0], "elements": "O O O Si O Si O Si O O O Si Si O Si O Si O O Si O O O Si Si O O O Si Si O Si O Si O Si O Si O Si O O Si O Si O O O O Si O O O O O O O O O O Si O Si O Si O O O O O Si O Hf Hf O Hf O O O O O O Hf O Hf Hf O Hf O Hf O O O O O Hf Hf Hf O O Hf O Hf O O O O Hf Hf O O O Hf O O O Hf O O Hf O O O Hf O O O O O O Hf O Hf O O O Hf O O Hf O O Hf O Ta O O Ta Ta O O Ta O Ta O O O O Ta O O Lu O O Lu O O O O O", "tags": "11101001101000111110100100000011100101010110010010110101001111001000111022211212212212111122111211121212112121212212112221222121211121221212122111111111111111111111111111", "positions_angstrom": [[2.736, 5.809, 10.235], [4.412, 1.944, 11.595], [6.111, 10.592, 11.765], [3.048, 6.274, 8.7], [6.163, 6.446, 10.273], [3.704, 4.766, 6.235], [3.866, 1.414, 7.745], [5.708, 1.483, 12.41], [8.72, 8.961, 14.348], [5.513, 8.206, 5.62], [7.187, 5.355, 12.357], [8.765, 9.824, 6.553], [5.03, 0.634, 8.562], [2.208, 0.648, 5.796], [1.191, 9.296, 11.56], [5.486, 1.37, 13.996], [5.666, 7.494, 9.188], [7.736, 8.628, 11.982], [8.529, 1.564, 10.106], [8.962, 6.721, 6.744], [1.575, 7.827, 11.053], [8.94, 5.704, 8.024], [10.147, 10.12, 5.708], [2.062, 6.402, 11.6], [7.987, 1.631, 8.539], [7.657, 6.452, 5.773], [0.04, 3.918, 9.181], [5.44, 9.821, 7.67], [5.764, 9.775, 6.064], [8.961, 4.293, 8.82], [3.616, -0.004, 9.468], [6.228, 9.013, 11.557], [1.386, 1.659, 8.664], [3.611, 1.467, 6.145], [2.461, 5.691, 5.632], [4.112, 7.735, 13.596], [8.666, 0.412, 7.742], [8.513, 1.872, 11.691], [1.766, 6.825, 7.879], [1.961, 0.153, 9.004], [6.324, 6.992, 7.817], [7.847, 4.4, 10.015], [3.817, 3.418, 11.202], [6.371, 1.542, 8.612], [6.106, 6.777, 6.212], [8.786, 0.552, 12.623], [8.414, 3.063, 7.89], [5.112, 5.533, 5.809], [1.074, 10.216, 10.275], [1.471, 6.856, 6.27], [6.066, 8.878, 9.948], [10.311, 9.011, 12.324], [4.819, 0.511, 5.468], [3.037, 6.767, 12.859], [8.879, 8.308, 7.149], [5.189, 4.234, 10.907], [3.632, 4.993, 7.855], [3.628, 3.132, 5.822], [0.91, 5.355, 12.111], [0.86, 2.419, 11.174], [8.864, 9.426, 12.801], [5.121, 8.277, 12.453], [1.202, 9.896, 6.215], [1.726, 8.403, 5.735], [6.614, 5.054, 10.912], [1.096, 9.805, 7.819], [4.09, 7.516, 8.898], [7.354, 10.024, 5.736], [9.374, 3.083, 12.341], [2.833, 3.318, 9.908], [1.256, 2.895, 9.683], [10.402, 6.494, 6.002], [4.6, 10.092, 24.013], [9.857, 10.088, 24.025], [5.747, 1.339, 24.447], [3.655, 9.922, 20.166], [2.124, 4.773, 20.818], [0.821, 3.087, 22.628], [9.952, 5.101, 20.273], [6.073, 6.591, 22.628], [5.743, 4.842, 24.442], [2.549, 3.16, 18.773], [4.596, 6.589, 24.012], [8.603, 3.088, 22.442], [6.209, 1.115, 18.899], [1.938, 1.339, 22.91], [7.558, 6.539, 18.748], [1.309, 1.359, 18.825], [4.545, 5.077, 20.184], [8.677, 6.642, 20.389], [0.824, 10.089, 22.63], [8.598, 6.591, 22.441], [2.2, 8.405, 20.773], [7.384, 4.847, 20.818], [5.503, 3.02, 19.263], [1.933, 8.338, 22.906], [6.179, 4.906, 19.034], [3.761, 3.015, 20.344], [7.377, 8.345, 20.768], [3.307, 1.344, 24.386], [10.419, 1.853, 15.4], [0.5, 8.334, 24.44], [3.202, 6.594, 20.32], [5.743, 8.34, 24.443], [6.884, 8.613, 16.624], [10.603, 2.765, 19.694], [8.561, 1.34, 24.403], [6.205, 8.238, 18.456], [4.598, 3.089, 24.015], [4.803, 1.107, 20.461], [3.346, 6.586, 22.423], [6.49, 4.287, 17.154], [1.934, 4.837, 22.908], [3.352, 10.1, 22.425], [4.143, 4.151, 16.064], [6.078, 10.092, 22.633], [8.859, 3.264, 20.38], [5.307, 6.444, 17.574], [3.303, 4.841, 24.381], [9.855, 3.085, 24.025], [0.818, 6.586, 22.625], [9.899, 8.161, 20.153], [8.558, 8.34, 24.398], [7.188, 4.84, 22.924], [0.5, 4.836, 24.442], [2.3, 1.33, 20.718], [3.35, 3.087, 22.424], [0.784, 2.124, 17.062], [3.304, 8.341, 24.375], [2.398, 10.114, 18.604], [8.763, 9.932, 20.285], [1.859, 6.486, 18.804], [9.852, 6.586, 24.024], [8.078, 3.587, 18.635], [8.557, 4.839, 24.398], [8.607, 10.097, 22.442], [1.011, 4.598, 18.995], [0.504, 1.336, 24.445], [4.614, 7.968, 19.886], [7.192, 1.341, 22.927], [7.766, 1.377, 20.569], [6.077, 3.09, 22.634], [7.188, 8.34, 22.925], [1.346, 1.777, 13.822], [5.539, 5.437, 15.824], [7.62, 9.974, 18.672], [7.031, 2.435, 12.193], [2.409, 0.092, 14.389], [8.598, 9.278, 16.192], [10.364, 10.54, 19.298], [7.702, 5.658, 15.55], [8.482, 4.489, 16.885], [0.932, 10.302, 15.376], [4.985, 2.422, 15.554], [3.404, 1.357, 15.486], [6.074, 3.843, 14.633], [2.913, 3.781, 12.518], [2.201, 10.033, 12.572], [0.966, 3.501, 12.758], [3.492, 8.95, 14.5], [10.533, 3.812, 14.402], [0.889, 8.522, 18.68], [10.18, 5.002, 17.514], [4.924, 6.754, 14.63], [8.058, 4.19, 13.74], [5.086, 9.981, 18.604], [9.905, 8.42, 17.161], [8.673, 3.064, 15.778], [5.876, 1.635, 16.959], [8.928, 0.58, 16.124]]}, "run_times": ["melt and quench of 2 cells with the learned potential PET-MAD, 64 runs (170 atoms): 3,289 to 6,056 s each on 4 vCPUs (AMD EPYC, Intel Xeon).", "r²SCAN relaxation, 127 runs (170 atoms): 133 to 1,243 s each on 16 vCPUs (AMD EPYC, Intel Xeon).", "HSE06 single point, 4 runs (170 atoms): 658 to 1,104 s each on 16 vCPUs (AMD EPYC, Intel Xeon)."]}